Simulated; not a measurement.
{"formula": "KCN", "space_group": "Pmmn", "property": "the elastic constants, and the bulk, shear and Young's moduli", "method": {"name": "small strains, starting from the crystal as relaxed in LAK", "program": "VASP 6.6.1", "run_in": "LAK", "as_run": ["VASP strained the relaxed crystal, in LAK."], "by_quantity": ["elastic constant C₁₁, elastic constant C₁₂, elastic constant C₁₃, elastic constant C₃₃, elastic constant C₄₄, elastic constant C₆₆: LAK; in the model cell's axes, which needn't be the real crystal's"], "in_general": "The cell is strained slightly along each independent direction, its atoms are relaxed, and the elastic constants are read from the stresses, in the ground state's own method and magnetic order. The moduli are Hill's means for a dense polycrystal at 0 K. They say how a perfect crystal gives at first, and nothing of when it yields or breaks. Our DFT code, VASP or ABINIT gives the forces and stresses, and our own scripts fit the constants to them. Outside our DFT code they also relax the atoms, and they correct VASP's stress for its cutoff.", "caveats": ["At room temperature it is cubic, with its CN ions oriented at random. This is the ordered orthorhombic form that it takes when cold."]}, "notes": ["VASP strained the relaxed crystal, in LAK."], "caution": "Some of these results are doubtful; see the notes after them.", "structure": {"origin_choice": 2, "cell": {"a": 4.149, "b": 5.99, "c": 5.248}, "sites": [["K", "2a", 0.25, 0.25, 0.219], ["C", "2b", 0.25, 0.75, 0.3675], ["N", "2b", 0.25, 0.75, 0.144]], "relaxed_in": "LAK", "starting_structure": "a calculated one from the Materials Cloud three-dimensional crystals database, as copied in the data set Massive Atomic Diversity"}, "values": {"bulk_modulus_in_GPa": 20, "shear_modulus_in_GPa": 7, "Young's_modulus_in_GPa": 19}, "notes_on_the_results": {"notes": ["Elastic constants in GPa (atoms relaxed under strains of about 1%, x along a and y in the plane of a and b): C₁₁ = 33.7, C₁₂ = 4.7, C₁₃ = 26.9, C₂₂ = 40.4, C₂₃ = 4.1, C₃₃ = 39.6, C₄₄ = 3.3, C₅₅ = 8.3, C₆₆ = 4.6.", "A polycrystal, by Hill's mean: bulk modulus 20.2 GPa, shear modulus 7.0 GPa, Young's modulus 18.8 GPa, Poisson's ratio 0.34. The crystal is so anisotropic that the mean is only a rough guide, since Reuss's and Voigt's bounds put the shear modulus between 5.6 and 8.4 GPa."]}, "run_times": {"this_calculation": ["The learned potential PET-OMat, finite-difference Hessian to precondition DFT's relaxation, 7 runs (6 atoms): 8 to 11 s each on 4 vCPUs (AMD EPYC), summing to 59 s.", "VASP, LAK relaxation in a fixed cell for the elastic constants, 6 runs (6 atoms, 144 k-points): from 2.0 min (9 steps) to 5.5 min (6 steps) on 16 vCPUs, summing to 23 min.", "VASP, LAK relaxation in a fixed cell for the elastic constants (6 atoms, 144 k-points, 4 steps): 3.8 min on 4 vCPUs (AMD EPYC).", "Together these used 6.4 vCPU-hours."]}}